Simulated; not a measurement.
{"formula": "RbYMgBr6", "space_group": "P-31c", "property": "electric field gradients and quadrupole couplings", "method": {"name": "r²SCAN+rVV10", "program": "dft", "known_error": "In our tests on 74 crystals, 83 quadrupole couplings of various elements lay typically 10% from the measured ones, and within 25% four times in five, though small ones can be far off."}, "notes": ["The gradients are for atoms at rest. Vzz is the tensor's principal value of largest size. A coupling is the size of eQVzz/h, for the isotope's tabulated quadrupole moment Q (Stone, IAEA, INDC(NDS)-0833, 2021).", "The remaining notes are on the crystal's structure and ground state.", "The gap of a halide in r²SCAN+rVV10 is typically 25 to 35% too narrow, by our tests."], "values": {"sites": {"Rb": {"Vzz_1e21_V_per_m2": -1.51, "asymmetry": 0.0, "isotope": "87Rb", "quadrupole_coupling_size_MHz": 4.87, "highest_NQR_line_MHz": 2.43}, "Y": {"Vzz_1e21_V_per_m2": 0.45, "asymmetry": 0.0}, "Mg": {"Vzz_1e21_V_per_m2": -0.134, "asymmetry": 0.0, "isotope": "25Mg", "quadrupole_coupling_size_MHz": 0.644, "highest_NQR_line_MHz": 0.193}, "Br": {"Vzz_1e21_V_per_m2": -9.84, "asymmetry": 0.34, "Vzz_axis": "at 89° to its shortest bond (to Mg)", "isotope": "79Br", "quadrupole_coupling_size_MHz": 73.4, "highest_NQR_line_MHz": 37.4}}}, "structure": {"cell": {"a": 7.082, "c": 14.676}, "sites": [["Rb", "2b", 0, 0, 0], ["Y", "2c", "1/3", "2/3", 0.25], ["Mg", "2d", "2/3", "1/3", 0.25], ["Br", "12i", 0.0122, 0.3785, 0.6424]], "relaxed_in": "r²SCAN+rVV10", "starting_structure": "a calculated one from the Alexandria database"}, "ground_state": {"method": "r²SCAN+rVV10", "program": "dft", "energy_above_hull_meV_per_atom": 27, "magnetic_order": "none"}, "notes_on_the_results": {"notes": ["By Löwdin's projections, Br's p orbital along the axis of Vzz holds 1.91 electrons, and the two across it 1.84 each on average. These counts move charge from anions to cations, so they compare only between sites with like neighbours, and to about 0.03 electron. In our tests an imbalance of under 0.2 electron followed the gradient poorly."]}, "run_times": {"this_property": ["r²SCAN+rVV10 single point with electric field gradients (18 atoms, 75 k-points): 5 s on 16 vCPUs (AMD EPYC).", "r²SCAN+rVV10 single point (18 atoms, 75 k-points): 10 s on 16 vCPUs (AMD EPYC).", "Together these used 4.0 vCPU-minutes."]}}